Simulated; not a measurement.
{"subject": "Diffusion of one Cu adatom on bare C54-TiSi₂(001)", "series": ["Adatoms on bare C54-TiSi₂(001), in which the adatom changes", "Cu adatoms on bare faces of compounds and semiconductors, in which the substrate changes"], "substrate": "The cell has Ti₃₂Si₆₄ and one adatom, in 12.55 × 12.62 Å at 98°, and is 22.0 Å high. The slab was cut from the bulk crystal, with 4 atomic layers. The lowest 2 are held at the bulk's places. Its lattice constants are r²SCAN+rVV10's. This four-layer slab takes a slight (2×1) distortion, which is calculated and not a measured one. This clean face is only metastable. The clean slab was relaxed in each semilocal method, also from one random shake, which found nothing lower by over 0.02 eV.", "method": {"r²SCAN+rVV10": "Plane-wave PAW in the DFT code, with a cutoff of 450 eV (the middle of a smooth one), 3 × 3 k-points centred on Γ, Gaussian smearing of 0.15 eV extrapolated to zero, and a dipole correction. Sites and saddles were run without spin, unless a test of each found a lower magnetic state. Each site and saddle is converged to 0.03 eV/Å on DFT's own forces, and each saddle's DFT curvature along its path is negative or nearly zero, unless a doubt says otherwise. Forces had an SCF tolerance of 1e-6 eV an atom, which is looser than the default. Each energy had the default, and the program's search for lower electronic states.", "rev-vdW-DF2": "Converged in the same way in the same cell, with a cutoff of 420 eV. Its points began at r²SCAN+rVV10's, and it had no search of its own for other sites or paths.", "RPBE": "Converged in the same way in the same cell, with a cutoff of 420 eV. r²SCAN+rVV10's points didn't give its barriers, so it had a search of its own, from those paths.", "search": "The learned potential PET-MAD-S v1.6.0, corrected to this case's 273 r²SCAN+rVV10 points, proposed the structures. From 14 unlike places it found 10 sites and traced 29 paths between sites. Exchange with the surface's atoms isn't covered. Every energy here is DFT's, but which sites a saddle joins, and the stability of each point in other directions, rest on that corrected potential.", "left_out": "The energies have no zero-point or thermal part, and no spin–orbit coupling. The cell is neutral, and the surface has no defects but those named."}, "known_errors": ["Against 87 measured barriers on flat faces, mostly of metals, r²SCAN+rVV10's median error is 26% (0.08 eV), more often too high than too low, which misses our mark of 20%. Between cases that share an adatom or a substrate and differ by over 0.1 eV, it has the right order in 169 of 186 pairs, with a mean error of 47% of the mean difference. The measurements have errors too, and those of different laboratories sometimes differ severalfold. Only 9 of them aren't on metals (Ge(001), Si(001), TiO2(110), graphene), and there the median error is 31% (0.09 eV), or 26% in PBEsol.", "Against 26 measured adsorption energies of metal atoms, nearly all on metals, r²SCAN+rVV10's median error is 26% (0.53 eV; always guessing the measured median gives 15%), and it binds too strongly in 21. That misses our mark of 10%.", "A harder search from other starts, begun on another potential, was made for 19 random cases of this sort (4 slower ones, on the less symmetric faces above all, had not ended, and may do worse). It changed 1 of 18 barriers by over 0.03 eV (+0.12 eV), and 3 more had a value in only one of the searches. Rearranged structures are only met by chance, and it met one over 0.1 eV below the usual search's lowest in 4 of those cases. In one its lowest site was 0.1 eV (3%) lower.", "Thicker or wider slabs of this sort weren't tried with an adatom."], "meanings": "An adsorption energy is from the clean slab and the free atom, and is negative where the atom binds. A barrier for hopping is the highest saddle on the lowest route that was found from the adatom's lowest site to a copy of it, less that site's energy. A structure counts as rearranged, and not as a site, if an atom of the slab has left its place, or if the adatom lies over 2 Å below where it would touch the slab from above (by covalent radii).", "doubts": ["Some of these results are doubtful; see the notes after them."], "energies_eV": {"barrier for hopping, in the easiest direction": {"r²SCAN+rVV10": 1.162, "rev-vdW-DF2": 0.741}, "barrier for hopping, in any other direction": {"r²SCAN+rVV10": 1.433, "rev-vdW-DF2": 0.915, "RPBE": 0.389}, "adsorption energy": {"r²SCAN+rVV10": -4.383, "rev-vdW-DF2": -3.566}, "adsorption energy in the rearranged structure": {"r²SCAN+rVV10": -5.06}}, "not_found": ["The barrier for hopping in the easiest direction isn't given in RPBE, as RPBE's lowest route runs below the site from which it starts, by 0.16 eV on the corrected potential, so the atom may be trapped on the way. That route's top lies 0.39 eV above the site.", "The adsorption energy isn't given in RPBE. Near r²SCAN+rVV10's site it converged to -3.48 eV, in a structure that its search didn't count as a site, and the lowest one that it did count has -2.52 eV."], "agreement_between_methods": ["The barrier for hopping spans 0.421 eV among these 2 methods, or 44% of their mean size.", "The adsorption energy spans 0.817 eV among these 2 methods, or 21% of their mean size.", "They agree on the sign of each energy that more than one of them gives."], "routes_in_r²SCAN+rVV10": {"barrier for hopping, in the easiest direction": "On the corrected potential the route has 3 moves, of 3.3, 3.3 and 2.2 Å, and advances by (5.4, 6.2) Å.", "barrier for hopping, in any other direction": "On the corrected potential the route has 8 moves, of 1.9, 1.4, 0.0, 2.4, 2.4, 0.0, 1.4 and 1.9 Å, and advances by (-3.6, 3.1) Å. A move of under 0.3 Å is the surface's own rearrangement, such as a dimer's flip. At its highest saddle it is mostly the surface's atoms that move."}, "sites_and_saddles_in_r²SCAN+rVV10": {"lowest site": {"nearest_neighbours_A": "1 Si at 2.29, 1 Si at 2.33, 1 Si at 2.34, 2 Ti at 2.82, 1 Si at 3.05, 1 Ti at 3.10", "height_over_the_clean_slab's_outermost_atom_A": 0.43, "most_displaced_atom_of_the_slab": "Si, by 1.29 Å, with its neighbours 1 Cu at 2.29, 2 Si at 2.45, 1 Si at 2.49, 1 Si at 2.50, 1 Ti at 2.51, 1 Ti at 2.53, 1 Ti at 2.96 Å", "adatom's_Bader_charge_e": -0.27, "adatom's_Hirshfeld_moment_muB": 0.0, "change_in_the_work_function_eV": 0.28, "atoms_around_the_adatom_A": "Cu 0.00 0.00 0.00; Si 2.13 -0.51 -0.66; Si -0.59 2.20 -0.48; Si -1.17 -2.00 -0.32; Ti -2.70 0.53 -0.61; Ti 0.47 0.97 -2.61; Si -1.35 -1.03 -2.53; Ti 2.29 2.01 -0.57; Si 1.22 -1.62 -2.64; Ti 1.71 -2.98 -0.47; Si -2.19 1.50 -2.74; Si 3.08 0.58 -2.70; Si -3.60 -2.08 -0.52"}, "saddle of the hop in the easiest direction": {"energy_over_the_lowest_site_eV": 1.162, "nearest_neighbours_A": "1 Si at 2.22, 1 Si at 2.24, 1 Ti at 2.67, 1 Ti at 2.96", "height_over_the_clean_slab's_outermost_atom_A": 1.41, "most_displaced_atom_of_the_slab": "Si, by 0.51 Å", "adatom's_Bader_charge_e": -0.48, "adatom's_Hirshfeld_moment_muB": 0.0, "change_in_the_work_function_eV": 0.04, "adatom's_rough_share_of_the_motion_along_the_path": 0.23, "atoms_around_the_adatom_A": "Cu 0.00 0.00 0.00; Si 1.50 0.91 -1.36; Si -1.19 -1.29 -1.39; Ti -1.80 1.31 -1.48; Ti 1.80 -1.79 -1.52; Si 0.03 3.30 -1.43; Si -1.16 -0.04 -3.56; Si 1.39 -0.49 -3.60; Si 3.83 0.07 -1.38; Si -3.60 -1.16 -1.50; Ti 0.59 2.04 -3.58"}, "saddle of the hop in another direction": {"energy_over_the_lowest_site_eV": 1.433, "nearest_neighbours_A": "2 Si at 2.23, 1 Ti at 2.92, 1 Ti at 2.93", "height_over_the_clean_slab's_outermost_atom_A": 1.46, "most_displaced_atom_of_the_slab": "Si, by 0.48 Å", "adatom's_Bader_charge_e": -0.48, "adatom's_Hirshfeld_moment_muB": 0.0, "change_in_the_work_function_eV": 0.01, "adatom's_rough_share_of_the_motion_along_the_path": 0.0, "atoms_around_the_adatom_A": "Cu 0.00 0.00 0.00; Si -1.67 -0.18 -1.46; Si 1.68 0.18 -1.46; Ti 0.44 2.47 -1.50; Ti -0.44 -2.47 -1.50; Si 0.87 1.07 -3.61; Si -0.87 -1.08 -3.61; Si -3.25 -2.03 -1.41; Si 3.26 2.03 -1.41; Si -2.30 3.04 -1.55; Si 2.30 -3.04 -1.55"}, "other site 1": {"energy_over_the_lowest_site_eV": 0.906, "nearest_neighbours_A": "2 Si at 2.22, 2 Ti at 2.81", "height_over_the_clean_slab's_outermost_atom_A": 1.49, "most_displaced_atom_of_the_slab": "Si, by 0.57 Å", "adatom's_Bader_charge_e": -0.4, "adatom's_Hirshfeld_moment_muB": 0.0, "change_in_the_work_function_eV": 0.05, "atoms_around_the_adatom_A": "Cu 0.00 0.00 0.00; Si -1.76 0.66 -1.19; Si 1.76 -0.66 -1.18; Ti -0.44 -2.25 -1.61; Ti 0.44 2.25 -1.62; Si -3.08 -1.52 -1.55; Si 3.08 1.52 -1.55; Si -0.93 -1.00 -3.69; Si 0.93 1.00 -3.69; Si 2.44 -2.93 -1.54; Si -2.45 2.93 -1.54"}, "other site 2": {"energy_over_the_lowest_site_eV": 0.905, "nearest_neighbours_A": "2 Si at 2.22, 2 Ti at 2.81", "height_over_the_clean_slab's_outermost_atom_A": 1.5, "most_displaced_atom_of_the_slab": "Si, by 0.91 Å, with its neighbours 1 Cu at 2.22, 1 Si at 2.39, 1 Ti at 2.55, 1 Si at 2.57, 1 Ti at 2.63, 1 Ti at 2.74 Å", "adatom's_Bader_charge_e": -0.39, "adatom's_Hirshfeld_moment_muB": 0.0, "change_in_the_work_function_eV": 0.05, "atoms_around_the_adatom_A": "Cu 0.00 0.00 0.00; Si 1.76 -0.67 -1.18; Si -1.76 0.67 -1.18; Ti 0.44 2.26 -1.62; Ti -0.44 -2.26 -1.62; Si -3.06 -1.50 -1.55; Si 3.07 1.50 -1.55; Si -0.93 -1.00 -3.69; Si 0.93 1.00 -3.69; Si 2.45 -2.93 -1.55; Si -2.45 2.94 -1.55"}, "rearranged structure": {"energy_over_the_lowest_site_eV": -0.677, "nearest_neighbours_A": "1 Si at 2.27, 1 Si at 2.36, 1 Si at 2.41, 1 Si at 2.43, 1 Si at 2.55, 1 Si at 2.58, 1 Ti at 2.59, 1 Ti at 2.84", "height_over_the_clean_slab's_outermost_atom_A": -0.44, "most_displaced_atom_of_the_slab": "Ti, by 2.18 Å, with its neighbours 1 Si at 2.50, 1 Si at 2.55, 1 Si at 2.58, 1 Cu at 2.59, 1 Si at 2.59, 1 Si at 2.66, 1 Ti at 2.86, 1 Ti at 2.98 Å", "adatom's_Bader_charge_e": -0.48, "adatom's_Hirshfeld_moment_muB": 0.0, "change_in_the_work_function_eV": 0.45, "atoms_around_the_adatom_A": "Cu 0.00 0.00 0.00; Si 0.39 -1.26 -1.85; Si 0.13 2.32 0.41; Si 0.68 -2.28 0.38; Si -0.78 1.43 -1.80; Si -1.80 -1.76 0.41; Si 2.53 -0.39 0.38; Ti -2.23 1.25 0.43; Ti 1.97 0.93 -1.82; Ti -2.53 -0.57 -1.76; Ti 2.68 2.55 0.28; Si 2.93 -1.61 -1.70; Si -1.58 -3.12 -1.71; Si 1.19 3.47 -1.69; Si 1.10 -0.10 -3.90; Si -1.63 3.58 1.34"}}, "in_the_other_searches": {"RPBE": {"lowest site": {"nearest_neighbours_A": "1 Si at 2.37, 1 Si at 2.38, 2 Ti at 2.91", "size_of_the_adatom's_moment_muB": 0.0}, "saddle of the easiest hop": {"nearest_neighbours_A": "1 Si at 2.33, 1 Ti at 2.56", "size_of_the_adatom's_moment_muB": 0.0}}}, "clean_surface": {"work_function_eV": {"r²SCAN+rVV10": 3.84, "rev-vdW-DF2": 4.03, "RPBE": 3.66}, "top_layer's_d_band_centre_from_the_Fermi_level_eV": {"r²SCAN+rVV10": {"Ti": 1.0}}}, "free_atom": {"moment_muB": {"r²SCAN+rVV10": 1.0, "rev-vdW-DF2": 1.0, "RPBE": 1.0}}, "notes_on_the_results": {"doubts": ["In rev-vdW-DF2 another search's lowest site relaxed into a rearranged structure, 0.11 eV under its own. So its barriers are those of a metastable adatom.", "In RPBE another search's lowest site relaxed into a rearranged structure, 0.60 eV under its own. So its barriers are those of a metastable adatom.", "The search in r²SCAN+rVV10 ended with a site or path that DFT hadn't converged and that might change a barrier.", "r²SCAN+rVV10 converged on a lower minimum than the one given, which the search's last paths don't include, so it may have missed a lower site.", "RPBE converged on a lower minimum than the one given, which the search's last paths don't include, so it may have missed a lower site.", "The search met a structure in which the atom has gone beneath the surface, or displaced or reacted with its atoms, and which is 0.68 eV lower in r²SCAN+rVV10 and 1.00 eV lower in RPBE. So any barriers are those of a metastable adatom, and the barrier to that structure, which wasn't calculated, may be lower.", "In r²SCAN+rVV10 and RPBE a path between sites that is lower than the hop leads down into a rearranged structure, on the corrected potential. It wasn't counted as a hop, so the atom may well sink or react before it hops, and no rates are given.", "The separate search in RPBE gave a lower barrier for hopping in any other direction. Its saddle isn't quite r²SCAN+rVV10's, so the difference may be a missed path's, and not the functional's.", "At the other site 2 an atom far from the adatom has moved by 0.5 Å, so its energy probably depends on the cell's size.", "At the rearranged structure an atom far from the adatom has moved by 0.4 Å, so its energy probably depends on the cell's size."]}, "run_times": ["r²SCAN+rVV10 relaxation of a clean slab (96 atoms): 609 s on 16 vCPUs (AMD EPYC).", "search for sites and paths on the learned potential PET-MAD-S v1.6.0 (97 atoms): 704 s on 8 vCPUs (Intel Xeon).", "r²SCAN+rVV10 single points that steer the search in the DFT code, 27 runs (97 atoms): 69 to 610 s each on 16 vCPUs (AMD EPYC, AMD EPYC 9755, Intel Xeon, Intel Xeon 6975P-C).", "search for sites and paths on the learned potential PET-MAD-S v1.6.0, corrected to the DFT points so far, 4 runs (97 atoms): 1,448 to 5,164 s each on 8 vCPUs (AMD EPYC).", "r²SCAN+rVV10 points that settle a minimum, and its search for lower states, in the DFT code, 7 runs (97 atoms): 808 to 2,081 s each on 16 vCPUs (AMD EPYC, AMD EPYC 9755, Intel Xeon).", "r²SCAN+rVV10 points that settle a saddle, and its search for lower states, in the DFT code, 30 runs (97 atoms): 150 to 5,065 s each on 16 vCPUs (AMD EPYC, Intel Xeon, Intel Xeon 6975P-C, Intel Xeon Platinum 8375C).", "search for sites and paths on the learned potential PET-MAD-S v1.6.0, corrected to the DFT points so far, 16 runs (97 atoms): 681 to 4,984 s each on 16 vCPUs (AMD EPYC, Intel Xeon).", "r²SCAN+rVV10 single point of a clean slab, with the search for lower states, in the DFT code (96 atoms): 622 s on 16 vCPUs (AMD EPYC).", "r²SCAN+rVV10 states of a free atom in the DFT code (1 atoms): 31 s on 8 vCPUs (AMD EPYC).", "rev-vdW-DF2 relaxation of a clean slab, 2 runs (96 atoms): 63 to 347 s each on 16 vCPUs (AMD EPYC).", "rev-vdW-DF2 single point of a clean slab, with the search for lower states, in the DFT code (96 atoms): 359 s on 16 vCPUs (AMD EPYC).", "rev-vdW-DF2 states of a free atom in the DFT code (1 atoms): 23 s on 8 vCPUs (AMD EPYC).", "rev-vdW-DF2 points that settle a saddle, and its search for lower states, in the DFT code, 2 runs (97 atoms): 421 to 543 s each on 16 vCPUs (AMD EPYC, Intel Xeon).", "rev-vdW-DF2 points that settle a minimum, and its search for lower states, in the DFT code (97 atoms): 735 s on 16 vCPUs (Intel Xeon).", "RPBE relaxation of a clean slab, 2 runs (96 atoms): 68 to 355 s each on 16 vCPUs (AMD EPYC).", "RPBE single point of a clean slab, with the search for lower states, in the DFT code (96 atoms): 402 s on 16 vCPUs (AMD EPYC).", "RPBE states of a free atom in the DFT code (1 atoms): 11 s on 8 vCPUs (AMD EPYC).", "RPBE points that settle a saddle, and its search for lower states, in the DFT code, 11 runs (97 atoms): 141 to 913 s each on 16 vCPUs (AMD EPYC, Intel Xeon).", "RPBE points that settle a minimum, and its search for lower states, in the DFT code, 5 runs (97 atoms): 371 to 932 s each on 16 vCPUs (Intel Xeon).", "RPBE single points that steer the search in the DFT code, 17 runs (97 atoms): 91 to 453 s each on 16 vCPUs (AMD EPYC, AMD EPYC 9755, Intel Xeon, Intel Xeon 6975P-C, Intel Xeon Platinum 8488C).", "r²SCAN+rVV10 points that settle a minimum, and its search for lower states, in the DFT code, 2 runs (97 atoms): 50 to 60 s each on one H100.", "rev-vdW-DF2 points that settle a minimum, and its search for lower states, in the DFT code, 2 runs (97 atoms): 41 to 50 s each on one H100.", "RPBE points that settle a minimum, and its search for lower states, in the DFT code (97 atoms): 46 s on one H100."]}